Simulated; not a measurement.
{"formula": "La3AsO3", "space_group": "R-3", "property": "spin–orbit splittings at the band edges", "method": {"name": "r²SCAN with spin–orbit coupling", "program": "dft", "known_error": "In our tests on 11 semiconductors with no atom heavier than tellurium, r²SCAN's split-off energies were typically 5% under the measured ones (in Carrier and Wei, arXiv:cond-mat/0403409), while its gaps are usually too narrow, and its spin splittings have had only one test against measurement (Sakano et al., arXiv:1205.3005)."}, "notes": ["The bands, and so the gap, were made self-consistent with spin–orbit coupling, with no atom moved.", "The crystal has an inversion, which with time reversal keeps every level twofold, so no band's spins are split.", "Coordinates of k are in the reciprocal axes of the conventional cell."], "caution": "The crystal's structure or ground state is in some doubt; see the notes after the results.", "values": {"r²SCAN_gap_without_the_coupling_eV": 0.8, "r²SCAN_gap_with_the_coupling_eV": 0.79, "valence_top_at": "near k = (0.63, −0.33, 0.83)", "conduction_bottom_at": "Γ", "valence_spin_splitting_meV": 0, "valence_spin_splitting_coefficient_α_eV_Å": 0, "conduction_spin_splitting_meV": 0, "conduction_spin_splitting_coefficient_α_eV_Å": 0}, "structure": {"cell": {"a": 7.06, "c": 21.808}, "sites": [["La", "18f", 0.0031, 0.3577, 0.4031], ["As", "6c", 0, 0, 0.1665], ["O", "18f", 0.0089, 0.3212, 0.6251]], "relaxed_in": "r²SCAN", "starting_structure": "a calculated one from the Alexandria database"}, "ground_state": {"method": "r²SCAN", "program": "dft", "energy_above_hull_meV_per_atom": 83, "magnetic_order": "none"}, "notes_on_the_results": {"notes": ["Without the coupling, neither edge is a threefold level that lies clear of the other bands, so no split-off energy is given.", "The remaining notes are on the crystal's structure and ground state.", "Another structure of this formula, one built by analogy with a form of La₃SbO₃, in space group C2/m, lies 57 meV per atom below the crystal.", "At its size, the gap in r²SCAN is typically 20 to 40% too narrow, by our tests, and can be under half the real one."]}, "run_times": {"this_property": ["r²SCAN+SOC single point with band energies (14 atoms, 4×4×4 k-mesh, with a search for the band edges over many further k-points): 22 s on 16 vCPUs (AMD EPYC)."]}}